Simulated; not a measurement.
{"material": "ScGa₂ on AlGaN₂(000-1)", "family": "contacts to nitride semiconductors", "design": {"semiconductor": "AlGaN2", "face": "(000-1)", "contact": "ScGa2"}, "name": "ScGa₂ on AlGaN₂(000-1)", "semiconductor": "AlGaN2", "semiconductor_face": "(000-1)", "contact": "ScGa2", "contact_structure": "relaxed from COD 1523235", "contact_space_group": "Imma", "spin": "none, so any magnetic order is left out", "terminating_element": null, "segregated_element": null, "method": "Periodic cells of alternating semiconductor and contact, each with two interfaces and its own orientation of the contact, which takes the strain. The learned potential PET-MAD chose each cell's endings and arrangement. Our DFT code then relaxed all but the semiconductor's middle in r²SCAN (PAW, 480 eV). A barrier joins r²SCAN's Fermi level to the bulk's HSE06 band edges through the electrostatic potential in that middle, with spin–orbit coupling in the valence edge. It is the named face's, and the interface energy is the mean of that face's and the opposite one's. The interface energy is against the bulk semiconductor and the strained contact, whose strain energy is the learned potential's, at the chemical potentials given, which are in the middle of any range that is left free, and against the pure element for any added atoms. That with no reservoir has each cell at the potentials that favour it least, of those that the two crystals allow with the difference between the two mixed elements held as given. A relaxation has settled once its forces are under 0.12 eV/Å and the next step promises under 0.03 eV, or once they are under 0.35 eV/Å and two steps have gained under 0.03 eV.", "check_against_measurements": {"summary": "This method failed its comparison with measurements on such contacts. Against published electron barriers of 13 contacts on GaN and AlN, it was 1.16 eV off (root mean square), though studies of n-type and p-type layers differ by more than that among themselves. Within one study, the difference between two contacts was 1.00 eV off, which is worse than the 0.42 eV of predicting none. AlGaN₂, BN, most compounds and interface energies are unchecked. That comparison came before the search was made to favour stoichiometric faces, and a rerun of most of its cases was still worse than predicting none. The calculated gaps of GaN and AlN are 3.15 and 5.61 eV, against a measured 3.43 (Liu et al., MRS Proceedings) and 6.02 (Physical Review B 82, 075208, 2010). So these values are this method's, and aren't known to be a real contact's.", "properties": {}}, "notes": ["across this face the ordered alloy is a stack of pure planes, and each face is tried with only three of its four endings, so which parent compound's layer the contact meets, and a surplus of up to a plane, needn't be a preference", "on this polar face the barrier is rough, as the potential's slope in the semiconductor's middle is followed in a straight line to the face", "every interface is clean and at 0 K; the search lets the outer 3 to 4 Å of each crystal mix, which for a reactive metal can take up most or all of the contact, as that may be only 11 Å thick", "the search is short and can miss the lowest arrangement, and the barriers have no image lowering or band bending", "the k-mesh is shifted to leave out the zone's centre, so states at a band's very edge aren't sampled; a negative barrier means that the Fermi level lies in the band, and its size is rough", "VASP supplied the band edges' small steps from the k-mesh to the true extrema, and the spin–orbit shift", "the two mixed elements' chemical potentials differ as the energies of formation of AlN and GaN do, or as nearly as the contact allows", "in choosing the cells, any more or less N than a stoichiometric face has was priced at whichever end of the semiconductor's range of chemical potentials favours it least", "AlGaN₂ is an ordered crystal, which stands for the alloy with equal parts", "the search could add or remove outer atoms, so the element that meets the contact needn't be the one that usually ends this face"], "electron_barrier_eV": 1.38, "hole_barrier_eV": 2.81, "hse06_band_gap_eV": 4.18, "interface_energy_J_per_m2": 0.66, "interface_energy_with_no_reservoir_J_per_m2": 1.59, "values_are": "means over the cells", "cells_without_a_result": 0, "barrier_standard_error_eV": 0.2, "barrier_standard_error_is": "from these cells' scatter", "chemical_potentials_against_the_elements_eV": {"Al": -2.44, "Ga": -0.48, "N": -0.81, "Sc": -0.96}, "cells": [{"contact_face": "(101)", "contact_strains_percent": [4.6, -2.0], "area_angstrom2": 60.0, "formula": "Al28Ga52N60Sc17", "electron_barrier_eV": 1.52, "hole_barrier_eV": 2.66, "interface_energy_J_per_m2": 0.57, "rough_electron_barrier_at_the_opposite_face_eV": 1.63, "k_mesh": [6, 2, 1], "largest_force_eV_per_angstrom": 0.08, "relaxation_settled": true, "thickest_mixed_layer_angstrom": 0.0, "contact_atoms": 41, "contact_atoms_over_3.6_angstrom_from_the_semiconductors": 23, "structure_from_the_learned_potential": {"lattice_angstrom": [[4.718, 2.724, 0.0], [-7.864, 8.172, 0.0], [-0.84, -0.723, 34.127]], "species": ["Ga", "Ga", "Ga", "Ga", "Ga", "Ga", "Ga", "Sc", "Sc", "Sc", "Ga", "N", "Sc", "N", "N", "N", "Sc", "Ga", "Ga", "N", "Ga", "N", "N", "N", "N", "N", "N", "Ga", "Ga", "Ga", "Ga", "Al", "Al", "Al", "Al", "Al", "Al", "Al", "N", "N", "N", "N", "N", "N", "N", "Ga", "Ga", "Ga", "Ga", "Ga", "Ga", "Ga", "N", "N", "N", "N", "N", "N", "N", "Al", "Al", "Al", "Al", "Al", "Al", "Al", "N", "N", "N", "N", "N", "N", "N", "Ga", "Ga", "Ga", "Ga", "Ga", "Ga", "Ga", "N", "N", "N", "N", "N", "N", "N", "Al", "Al", "Al", "Al", "Al", "Al", "Al", "N", "N", "N", "N", "N", "N", "N", "Ga", "Ga", "Ga", "Ga", "Ga", "Ga", "Ga", "N", "N", "N", "N", "N", "N", "N", "Al", "Al", "Al", "Al", "Al", "Al", "Al", "N", "N", "N", "N", "N", "N", "N", "Sc", "Sc", "Sc", "Sc", "Ga", "Ga", "Ga", "Ga", "Ga", "Ga", "Ga", "Ga", "Sc", "Sc", "Sc", "Sc", "Ga", "Ga", "Ga", "Ga", "Ga", "Ga", "Ga", "Ga", "Sc", "Sc", "Sc", "Sc"], "cartesian_positions_angstrom": [[-2.685, 4.09, -13.45], [-0.397, 8.108, -13.296], [0.755, 2.152, -13.18], [-4.396, 9.203, -12.754], [-1.092, 5.796, -12.594], [1.08, 4.682, -12.511], [-0.165, -0.479, -10.453], [-3.314, 5.428, -10.762], [-1.435, 2.588, -10.912], [-1.868, 8.196, -10.81], [-5.393, 8.159, -10.429], [-1.844, 6.43, -9.787], [1.63, 2.557, -10.592], [3.251, 3.537, -9.885], [-4.931, 6.361, -9.927], [-0.008, 3.43, -9.753], [-0.069, 5.414, -9.952], [3.176, 3.639, -7.932], [-4.741, 6.346, -7.956], [1.624, 2.691, -7.266], [0.008, 3.538, -7.819], [-0.011, 5.456, -7.42], [-3.193, 5.429, -7.254], [0.022, 0.015, -7.269], [-4.678, 8.155, -7.277], [-1.607, 2.708, -7.243], [-1.6, 8.224, -7.256], [1.618, 0.876, -7.932], [-3.149, 9.113, -8.009], [-3.051, 3.684, -8.109], [-1.677, 6.422, -7.838], [-4.704, 8.168, -5.371], [-3.162, 5.436, -5.365], [-1.58, 8.191, -5.361], [-1.588, 2.72, -5.358], [0.005, 5.457, -5.44], [0.01, 0.0, -5.365], [1.593, 2.712, -5.359], [-6.281, 9.074, -4.811], [-4.72, 6.357, -4.806], [-3.15, 9.086, -4.803], [-3.159, 3.624, -4.815], [-1.571, 6.353, -4.846], [3.154, 3.629, -4.806], [0.004, 3.639, -4.85], [-6.291, 9.08, -2.846], [-4.718, 6.356, -2.846], [-3.145, 9.08, -2.846], [-3.145, 3.632, -2.846], [-1.573, 6.356, -2.846], [3.145, 3.632, -2.846], [0.0, 3.632, -2.846], [-4.718, 8.172, -2.178], [-3.145, 5.448, -2.178], [-1.573, 8.172, -2.178], [-1.573, 2.724, -2.178], [0.0, 5.448, -2.178], [0.0, 0.0, -2.178], [1.573, 2.724, -2.178], [-4.718, 8.172, -0.286], [-3.145, 5.448, -0.286], [-1.573, 8.172, -0.286], [-1.573, 2.724, -0.286], [0.0, 5.448, -0.286], [0.0, 0.0, -0.286], [1.573, 2.724, -0.286], [-6.291, 9.08, 0.286], [-4.718, 6.356, 0.286], [-3.145, 9.08, 0.286], [-3.145, 3.632, 0.286], [-1.573, 6.356, 0.286], [3.145, 3.632, 0.286], [0.0, 3.632, 0.286], [-6.291, 9.08, 2.252], [-4.718, 6.356, 2.252], [-3.145, 9.08, 2.252], [-3.145, 3.632, 2.252], [-1.573, 6.356, 2.252], [3.145, 3.632, 2.252], [0.0, 3.632, 2.252], [-4.718, 8.172, 2.919], [-3.145, 5.448, 2.919], [-1.573, 8.172, 2.919], [-1.573, 2.724, 2.919], [0.0, 5.448, 2.919], [0.0, 0.0, 2.919], [1.573, 2.724, 2.919], [-4.713, 8.17, 4.805], [-3.144, 5.455, 4.808], [-1.57, 8.18, 4.813], [-1.576, 2.723, 4.794], [0.004, 5.454, 4.801], [-0.0, -0.005, 4.807], [1.572, 2.717, 4.809], [-6.287, 9.064, 5.391], [-4.714, 6.36, 5.414], [-3.148, 9.076, 5.412], [-3.141, 3.639, 5.393], [-1.568, 6.361, 5.39], [3.144, 3.634, 5.38], [-0.011, 3.635, 5.369], [-0.039, 3.63, 7.302], [-3.126, 3.652, 7.342], [-1.547, 6.375, 7.333], [3.138, 3.634, 7.326], [-6.285, 9.037, 7.342], [-3.164, 9.077, 7.376], [-4.702, 6.374, 7.377], [1.535, 2.71, 7.912], [-3.162, 10.902, 8.023], [-1.567, 8.178, 8.034], [-1.587, 2.715, 8.045], [0.028, 5.443, 7.997], [-3.109, 5.475, 8.039], [-4.719, 8.168, 8.114], [1.457, 2.72, 9.732], [-1.569, 8.201, 9.898], [4.645, 2.767, 9.905], [0.09, 5.421, 9.852], [-3.012, 5.534, 9.906], [-1.637, 2.64, 9.945], [-4.707, 8.165, 10.051], [2.987, 3.526, 10.471], [1.528, 0.944, 10.545], [-1.391, 6.366, 10.572], [-4.687, 6.288, 10.609], [-0.058, 3.612, 10.523], [-3.105, 9.141, 10.562], [-3.114, 3.737, 10.575], [0.104, 7.32, 11.978], [2.108, 2.207, 12.198], [-1.07, 4.219, 12.35], [-2.4, 9.741, 12.498], [-0.59, 1.475, 13.361], [1.564, 5.22, 13.481], [-4.597, 8.119, 13.586], [-2.246, 7.074, 13.613], [-2.954, 4.831, 14.587], [-0.697, 8.763, 14.807], [0.766, 3.18, 14.663], [3.537, 2.189, 14.805], [-0.403, 5.838, 15.623], [-6.548, 8.685, 15.838], [-1.677, 2.484, 16.154], [-3.217, 8.046, 16.332], [0.9, 3.477, 17.107], [-5.424, 6.46, 17.321], [3.512, 2.421, 17.281], [-2.933, 5.237, 17.087], [-1.343, 6.982, 18.328], [0.102, 1.504, 18.453], [1.121, 5.815, 18.19], [-5.156, 8.656, 18.692], [-1.06, 4.166, 19.025], [-2.584, 9.622, 19.6], [2.217, 3.405, 19.686], [-3.826, 6.3, 19.845]]}, "structure_relaxed_in_r2scan": {"lattice_angstrom": [[4.718, 2.724, 0.0], [-7.864, 8.172, 0.0], [-0.75, -0.598, 34.13]], "species": ["Ga", "Ga", "Ga", "Ga", "Ga", "Ga", "Ga", "Sc", "Sc", "Sc", "Ga", "N", "Sc", "N", "N", "N", "Sc", "Ga", "Ga", "N", "Ga", "N", "N", "N", "N", "N", "N", "Ga", "Ga", "Ga", "Ga", "Al", "Al", "Al", "Al", "Al", "Al", "Al", "N", "N", "N", "N", "N", "N", "N", "Ga", "Ga", "Ga", "Ga", "Ga", "Ga", "Ga", "N", "N", "N", "N", "N", "N", "N", "Al", "Al", "Al", "Al", "Al", "Al", "Al", "N", "N", "N", "N", "N", "N", "N", "Ga", "Ga", "Ga", "Ga", "Ga", "Ga", "Ga", "N", "N", "N", "N", "N", "N", "N", "Al", "Al", "Al", "Al", "Al", "Al", "Al", "N", "N", "N", "N", "N", "N", "N", "Ga", "Ga", "Ga", "Ga", "Ga", "Ga", "Ga", "N", "N", "N", "N", "N", "N", "N", "Al", "Al", "Al", "Al", "Al", "Al", "Al", "N", "N", "N", "N", "N", "N", "N", "Sc", "Sc", "Sc", "Sc", "Ga", "Ga", "Ga", "Ga", "Ga", "Ga", "Ga", "Ga", "Sc", "Sc", "Sc", "Sc", "Ga", "Ga", "Ga", "Ga", "Ga", "Ga", "Ga", "Ga", "Sc", "Sc", "Sc", "Sc"], "cartesian_positions_angstrom": [[-2.757, 3.946, -13.577], [-0.431, 7.896, -13.24], [0.59, 2.204, -13.212], [-4.395, 9.192, -12.753], [-1.27, 5.593, -12.542], [1.01, 4.65, -12.477], [-0.222, -0.511, -10.52], [-3.324, 5.442, -10.68], [-1.436, 2.596, -10.981], [-1.859, 8.189, -10.831], [-5.452, 8.142, -10.467], [-1.837, 6.456, -9.756], [1.614, 2.564, -10.63], [3.238, 3.539, -9.914], [-4.955, 6.376, -9.894], [-0.033, 3.413, -9.759], [-0.084, 5.391, -10.002], [3.179, 3.641, -7.962], [-4.747, 6.36, -7.942], [1.627, 2.701, -7.268], [0.002, 3.535, -7.84], [-0.016, 5.449, -7.399], [-3.194, 5.438, -7.244], [0.033, 0.03, -7.283], [-4.668, 8.171, -7.273], [-1.609, 2.706, -7.248], [-1.596, 8.228, -7.233], [1.635, 0.888, -7.978], [-3.137, 9.121, -8.029], [-3.075, 3.684, -8.087], [-1.672, 6.428, -7.837], [-4.701, 8.178, -5.38], [-3.163, 5.439, -5.367], [-1.581, 8.195, -5.358], [-1.589, 2.719, -5.37], [0.005, 5.455, -5.437], [0.014, 0.007, -5.386], [1.594, 2.713, -5.373], [-6.279, 9.077, -4.804], [-4.718, 6.364, -4.794], [-3.146, 9.095, -4.794], [-3.158, 3.626, -4.807], [-1.57, 6.354, -4.829], [3.155, 3.631, -4.801], [0.004, 3.637, -4.836], [-6.291, 9.08, -2.846], [-4.718, 6.356, -2.846], [-3.145, 9.08, -2.846], [-3.145, 3.632, -2.846], [-1.573, 6.356, -2.846], [3.145, 3.632, -2.846], [0.0, 3.632, -2.846], [-4.718, 8.172, -2.178], [-3.145, 5.448, -2.178], [-1.573, 8.172, -2.178], [-1.573, 2.724, -2.178], [0.0, 5.448, -2.178], [0.0, 0.0, -2.178], [1.573, 2.724, -2.178], [-4.718, 8.172, -0.286], [-3.145, 5.448, -0.286], [-1.573, 8.172, -0.286], [-1.573, 2.724, -0.286], [0.0, 5.448, -0.286], [0.0, 0.0, -0.286], [1.573, 2.724, -0.286], [-6.291, 9.08, 0.286], [-4.718, 6.356, 0.286], [-3.145, 9.08, 0.286], [-3.145, 3.632, 0.286], [-1.573, 6.356, 0.286], [3.145, 3.632, 0.286], [0.0, 3.632, 0.286], [-6.291, 9.08, 2.252], [-4.718, 6.356, 2.252], [-3.145, 9.08, 2.252], [-3.145, 3.632, 2.252], [-1.573, 6.356, 2.252], [3.145, 3.632, 2.252], [0.0, 3.632, 2.252], [-4.718, 8.172, 2.919], [-3.145, 5.448, 2.919], [-1.573, 8.172, 2.919], [-1.573, 2.724, 2.919], [0.0, 5.448, 2.919], [0.0, 0.0, 2.919], [1.573, 2.724, 2.919], [-4.714, 8.168, 4.811], [-3.143, 5.454, 4.814], [-1.571, 8.18, 4.819], [-1.578, 2.722, 4.799], [0.003, 5.453, 4.805], [0.0, -0.006, 4.813], [1.572, 2.716, 4.815], [-6.285, 9.064, 5.385], [-4.713, 6.359, 5.408], [-3.149, 9.076, 5.406], [-3.142, 3.639, 5.387], [-1.566, 6.362, 5.385], [3.146, 3.633, 5.375], [-0.012, 3.635, 5.36], [-0.038, 3.628, 7.302], [-3.127, 3.649, 7.346], [-1.544, 6.373, 7.337], [3.141, 3.63, 7.332], [-6.281, 9.035, 7.348], [-3.163, 9.076, 7.381], [-4.702, 6.375, 7.382], [1.535, 2.709, 7.891], [-3.156, 10.9, 8.011], [-1.566, 8.177, 8.019], [-1.585, 2.714, 8.025], [0.029, 5.44, 7.984], [-3.108, 5.473, 8.018], [-4.715, 8.167, 8.105], [1.466, 2.72, 9.725], [-1.567, 8.198, 9.898], [4.655, 2.766, 9.913], [0.08, 5.414, 9.858], [-3.016, 5.522, 9.901], [-1.633, 2.639, 9.941], [-4.706, 8.165, 10.069], [2.994, 3.528, 10.428], [1.536, 0.953, 10.519], [-1.403, 6.362, 10.543], [-4.682, 6.28, 10.578], [-0.055, 3.605, 10.505], [-3.098, 9.135, 10.549], [-3.117, 3.726, 10.54], [0.104, 7.313, 11.971], [2.092, 2.219, 12.205], [-1.045, 4.173, 12.371], [-2.468, 9.703, 12.524], [-0.579, 1.421, 13.385], [1.567, 5.197, 13.452], [-4.641, 8.128, 13.615], [-2.262, 7.07, 13.636], [-2.96, 4.818, 14.576], [-0.693, 8.742, 14.835], [0.799, 3.165, 14.663], [3.45, 2.191, 14.842], [-0.403, 5.838, 15.596], [-6.572, 8.659, 15.912], [-1.69, 2.482, 16.095], [-3.228, 8.068, 16.355], [0.849, 3.49, 17.102], [-5.396, 6.464, 17.363], [3.507, 2.409, 17.332], [-2.922, 5.243, 17.071], [-1.373, 7.034, 18.39], [0.069, 1.518, 18.457], [1.12, 5.799, 18.115], [-5.13, 8.619, 18.722], [-1.062, 4.202, 19.063], [-2.605, 9.646, 19.723], [2.166, 3.369, 19.69], [-3.811, 6.284, 19.884]]}}, {"contact_face": "(101)", "contact_strains_percent": [4.6, -2.0], "area_angstrom2": 60.0, "formula": "Al27Ga52N60Sc18", "electron_barrier_eV": 1.63, "hole_barrier_eV": 2.55, "interface_energy_J_per_m2": 0.54, "rough_electron_barrier_at_the_opposite_face_eV": 1.27, "depth_of_the_deepest_atom_whose_bonding_differs_from_the_bulks_angstrom": 5.2, "k_mesh": [6, 2, 1], "largest_force_eV_per_angstrom": 0.112, "relaxation_settled": true, "thickest_mixed_layer_angstrom": 0.6, "contact_atoms": 42, "contact_atoms_over_3.6_angstrom_from_the_semiconductors": 23, "structure_from_the_learned_potential": {"lattice_angstrom": [[4.718, 2.724, 0.0], [-7.864, 8.172, 0.0], [-0.188, -0.545, 34.174]], "species": ["Ga", "Ga", "Ga", "Ga", "Ga", "Ga", "Ga", "Sc", "Ga", "Sc", "Sc", "N", "Sc", "N", "N", "N", "Sc", "N", "Ga", "Ga", "Ga", "Ga", "N", "N", "N", "N", "Ga", "N", "N", "Ga", "Ga", "Al", "Al", "Al", "Al", "Al", "Al", "Al", "N", "N", "N", "N", "N", "N", "N", "Ga", "Ga", "Ga", "Ga", "Ga", "Ga", "Ga", "N", "N", "N", "N", "N", "N", "N", "Al", "Al", "Al", "Al", "Al", "Al", "Al", "N", "N", "N", "N", "N", "N", "N", "Ga", "Ga", "Ga", "Ga", "Ga", "Ga", "Ga", "N", "N", "N", "N", "N", "N", "N", "Al", "Al", "Al", "Al", "Al", "Al", "Al", "N", "N", "N", "N", "N", "N", "N", "Ga", "Ga", "Ga", "Ga", "Ga", "Ga", "Ga", "N", "N", "N", "N", "N", "N", "N", "Al", "Al", "Al", "Al", "Al", "Al", "Sc", "N", "N", "N", "N", "N", "N", "N", "Sc", "Sc", "Sc", "Sc", "Ga", "Ga", "Ga", "Ga", "Ga", "Ga", "Ga", "Ga", "Sc", "Sc", "Sc", "Sc", "Ga", "Ga", "Ga", "Ga", "Ga", "Ga", "Ga", "Ga", "Sc", "Sc", "Sc", "Sc"], "cartesian_positions_angstrom": [[1.276, 3.933, -13.415], [-2.568, 5.686, -13.315], [3.674, 2.6, -13.303], [-5.187, 6.659, -13.242], [-0.472, 2.186, -12.486], [-2.722, 3.386, -12.271], [-2.08, 7.776, -11.631], [-0.469, 5.126, -11.345], [-4.655, 8.462, -11.368], [1.729, 2.754, -10.674], [-4.126, 5.501, -10.715], [-0.909, 6.819, -10.328], [-2.675, 10.729, -10.659], [-5.571, 6.973, -10.182], [0.13, 3.838, -9.836], [3.406, 3.517, -9.789], [-1.628, 2.786, -9.735], [-3.192, 5.598, -8.853], [-1.477, 6.511, -8.466], [-4.896, 6.605, -8.343], [0.142, 3.855, -7.889], [3.198, 3.589, -7.843], [-7.776, 8.233, -7.248], [-1.59, 2.856, -7.456], [-1.514, 8.194, -7.418], [-0.069, 5.661, -7.337], [-3.236, 4.239, -7.43], [1.587, 2.79, -7.229], [-4.756, 8.222, -7.336], [1.56, 1.057, -8.224], [-3.138, 9.114, -7.575], [-4.744, 8.163, -5.405], [-3.148, 5.409, -5.29], [-1.526, 8.144, -5.447], [-1.579, 2.743, -5.441], [-0.049, 5.477, -5.414], [0.036, 0.041, -5.345], [1.576, 2.74, -5.36], [-6.268, 9.098, -4.794], [-4.724, 6.357, -4.826], [-3.128, 9.072, -4.907], [-3.158, 3.564, -4.764], [-1.594, 6.373, -4.81], [3.163, 3.654, -4.842], [-0.022, 3.65, -4.858], [-6.291, 9.08, -2.846], [-4.718, 6.356, -2.846], [-3.145, 9.08, -2.846], [-3.145, 3.632, -2.846], [-1.573, 6.356, -2.846], [3.145, 3.632, -2.846], [0.0, 3.632, -2.846], [-4.718, 8.172, -2.178], [-3.145, 5.448, -2.178], [-1.573, 8.172, -2.178], [-1.573, 2.724, -2.178], [0.0, 5.448, -2.178], [0.0, 0.0, -2.178], [1.573, 2.724, -2.178], [-4.718, 8.172, -0.286], [-3.145, 5.448, -0.286], [-1.573, 8.172, -0.286], [-1.573, 2.724, -0.286], [0.0, 5.448, -0.286], [0.0, 0.0, -0.286], [1.573, 2.724, -0.286], [-6.291, 9.08, 0.286], [-4.718, 6.356, 0.286], [-3.145, 9.08, 0.286], [-3.145, 3.632, 0.286], [-1.573, 6.356, 0.286], [3.145, 3.632, 0.286], [0.0, 3.632, 0.286], [-6.291, 9.08, 2.252], [-4.718, 6.356, 2.252], [-3.145, 9.08, 2.252], [-3.145, 3.632, 2.252], [-1.573, 6.356, 2.252], [3.145, 3.632, 2.252], [0.0, 3.632, 2.252], [-4.718, 8.172, 2.919], [-3.145, 5.448, 2.919], [-1.573, 8.172, 2.919], [-1.573, 2.724, 2.919], [0.0, 5.448, 2.919], [0.0, 0.0, 2.919], [1.573, 2.724, 2.919], [-4.714, 8.176, 4.814], [-3.141, 5.453, 4.803], [-1.569, 8.178, 4.816], [-1.579, 2.723, 4.804], [-0.003, 5.452, 4.795], [0.005, -0.006, 4.805], [1.571, 2.717, 4.807], [-6.292, 9.072, 5.402], [-4.707, 6.357, 5.4], [-3.143, 9.079, 5.412], [-3.158, 3.639, 5.386], [-1.568, 6.358, 5.4], [3.148, 3.626, 5.37], [-0.007, 3.638, 5.374], [3.158, 3.605, 7.308], [-0.026, 3.648, 7.31], [-3.179, 3.647, 7.329], [-1.546, 6.364, 7.35], [-4.68, 6.362, 7.351], [-6.31, 9.052, 7.365], [-3.145, 9.101, 7.382], [1.554, 2.733, 7.947], [-1.612, 2.71, 7.936], [-1.543, 8.188, 8.016], [-3.1, 5.453, 8.059], [0.006, 5.437, 8.073], [-4.718, 8.163, 8.048], [4.696, 2.734, 8.087], [1.442, 2.796, 9.776], [-1.705, 2.722, 9.768], [-1.495, 8.196, 9.876], [-2.978, 5.506, 9.941], [-4.701, 8.141, 9.928], [0.0, 5.348, 9.984], [4.671, 2.753, 10.264], [-0.164, 3.499, 10.472], [-4.595, 6.304, 10.594], [1.747, 1.074, 10.57], [-1.424, 6.454, 10.622], [-3.099, 8.863, 10.589], [-3.163, 3.666, 10.622], [2.814, 3.781, 10.71], [0.139, 7.328, 12.035], [1.999, 2.267, 12.27], [-1.645, 2.684, 12.369], [-3.18, 7.831, 12.398], [-2.02, 5.319, 13.524], [0.467, 4.369, 13.535], [-5.808, 6.916, 13.542], [4.472, 2.601, 13.557], [0.285, 2.081, 14.683], [-4.94, 9.013, 14.683], [-1.304, 7.419, 14.742], [-3.421, 3.624, 14.774], [2.524, 3.7, 15.745], [-3.842, 6.393, 15.771], [-0.915, 4.329, 16.267], [-2.47, 9.76, 16.265], [1.242, 6.038, 17.226], [-5.037, 8.739, 17.207], [-1.321, 7.123, 17.23], [0.347, 1.668, 17.176], [3.595, 2.651, 18.381], [-2.779, 5.396, 18.393], [1.068, 3.757, 18.322], [-5.322, 6.477, 18.424], [-1.514, 2.769, 19.245], [-3.132, 8.131, 19.417], [-0.206, 6.06, 19.777], [-6.54, 8.615, 20.106]]}, "structure_relaxed_in_r2scan": {"lattice_angstrom": [[4.718, 2.724, 0.0], [-7.864, 8.172, 0.0], [-0.235, -0.583, 34.182]], "species": ["Ga", "Ga", "Ga", "Ga", "Ga", "Ga", "Ga", "Sc", "Ga", "Sc", "Sc", "N", "Sc", "N", "N", "N", "Sc", "N", "Ga", "Ga", "Ga", "Ga", "N", "N", "N", "N", "Ga", "N", "N", "Ga", "Ga", "Al", "Al", "Al", "Al", "Al", "Al", "Al", "N", "N", "N", "N", "N", "N", "N", "Ga", "Ga", "Ga", "Ga", "Ga", "Ga", "Ga", "N", "N", "N", "N", "N", "N", "N", "Al", "Al", "Al", "Al", "Al", "Al", "Al", "N", "N", "N", "N", "N", "N", "N", "Ga", "Ga", "Ga", "Ga", "Ga", "Ga", "Ga", "N", "N", "N", "N", "N", "N", "N", "Al", "Al", "Al", "Al", "Al", "Al", "Al", "N", "N", "N", "N", "N", "N", "N", "Ga", "Ga", "Ga", "Ga", "Ga", "Ga", "Ga", "N", "N", "N", "N", "N", "N", "N", "Al", "Al", "Al", "Al", "Al", "Al", "Sc", "N", "N", "N", "N", "N", "N", "N", "Sc", "Sc", "Sc", "Sc", "Ga", "Ga", "Ga", "Ga", "Ga", "Ga", "Ga", "Ga", "Sc", "Sc", "Sc", "Sc", "Ga", "Ga", "Ga", "Ga", "Ga", "Ga", "Ga", "Ga", "Sc", "Sc", "Sc", "Sc"], "cartesian_positions_angstrom": [[1.242, 3.88, -13.427], [-2.558, 5.638, -13.32], [3.628, 2.591, -13.287], [-5.221, 6.64, -13.238], [-0.467, 2.172, -12.464], [-2.721, 3.336, -12.272], [-2.12, 7.732, -11.645], [-0.467, 5.114, -11.33], [-4.624, 8.442, -11.292], [1.72, 2.71, -10.601], [-4.145, 5.494, -10.74], [-0.923, 6.82, -10.33], [-2.689, 10.733, -10.643], [-5.564, 6.992, -10.147], [0.111, 3.819, -9.827], [3.397, 3.526, -9.776], [-1.674, 2.79, -9.722], [-3.188, 5.573, -8.893], [-1.482, 6.498, -8.469], [-4.887, 6.588, -8.342], [0.134, 3.854, -7.894], [3.202, 3.598, -7.839], [-7.78, 8.215, -7.24], [-1.589, 2.859, -7.437], [-1.53, 8.185, -7.424], [-0.05, 5.667, -7.343], [-3.238, 4.263, -7.435], [1.586, 2.802, -7.22], [-4.747, 8.217, -7.33], [1.552, 1.052, -8.19], [-3.143, 9.111, -7.681], [-4.73, 8.164, -5.409], [-3.146, 5.408, -5.306], [-1.534, 8.148, -5.458], [-1.583, 2.753, -5.438], [-0.044, 5.487, -5.421], [0.036, 0.025, -5.349], [1.575, 2.744, -5.359], [-6.267, 9.098, -4.793], [-4.726, 6.36, -4.818], [-3.126, 9.072, -4.865], [-3.158, 3.568, -4.748], [-1.59, 6.375, -4.803], [3.167, 3.656, -4.829], [-0.02, 3.656, -4.843], [-6.291, 9.08, -2.846], [-4.718, 6.356, -2.846], [-3.145, 9.08, -2.846], [-3.145, 3.632, -2.846], [-1.573, 6.356, -2.846], [3.145, 3.632, -2.846], [0.0, 3.632, -2.846], [-4.718, 8.172, -2.178], [-3.145, 5.448, -2.178], [-1.573, 8.172, -2.178], [-1.573, 2.724, -2.178], [0.0, 5.448, -2.178], [0.0, 0.0, -2.178], [1.573, 2.724, -2.178], [-4.718, 8.172, -0.286], [-3.145, 5.448, -0.286], [-1.573, 8.172, -0.286], [-1.573, 2.724, -0.286], [0.0, 5.448, -0.286], [0.0, 0.0, -0.286], [1.573, 2.724, -0.286], [-6.291, 9.08, 0.286], [-4.718, 6.356, 0.286], [-3.145, 9.08, 0.286], [-3.145, 3.632, 0.286], [-1.573, 6.356, 0.286], [3.145, 3.632, 0.286], [0.0, 3.632, 0.286], [-6.291, 9.08, 2.252], [-4.718, 6.356, 2.252], [-3.145, 9.08, 2.252], [-3.145, 3.632, 2.252], [-1.573, 6.356, 2.252], [3.145, 3.632, 2.252], [0.0, 3.632, 2.252], [-4.718, 8.172, 2.919], [-3.145, 5.448, 2.919], [-1.573, 8.172, 2.919], [-1.573, 2.724, 2.919], [0.0, 5.448, 2.919], [0.0, 0.0, 2.919], [1.573, 2.724, 2.919], [-4.713, 8.177, 4.822], [-3.14, 5.455, 4.808], [-1.569, 8.179, 4.824], [-1.578, 2.723, 4.809], [-0.002, 5.453, 4.801], [0.006, -0.005, 4.811], [1.572, 2.717, 4.815], [-6.292, 9.072, 5.396], [-4.704, 6.358, 5.392], [-3.142, 9.083, 5.408], [-3.154, 3.64, 5.377], [-1.566, 6.359, 5.392], [3.15, 3.627, 5.365], [-0.006, 3.639, 5.367], [3.165, 3.605, 7.317], [-0.021, 3.647, 7.315], [-3.172, 3.648, 7.33], [-1.542, 6.366, 7.354], [-4.675, 6.364, 7.353], [-6.311, 9.051, 7.374], [-3.142, 9.107, 7.394], [1.561, 2.732, 7.929], [-1.608, 2.711, 7.924], [-1.538, 8.19, 7.992], [-3.097, 5.453, 8.041], [0.013, 5.439, 8.049], [-4.717, 8.166, 8.029], [4.699, 2.736, 8.092], [1.453, 2.795, 9.768], [-1.689, 2.728, 9.768], [-1.482, 8.188, 9.866], [-2.992, 5.507, 9.944], [-4.699, 8.141, 9.92], [0.008, 5.351, 9.977], [4.676, 2.746, 10.327], [-0.147, 3.508, 10.436], [-4.599, 6.311, 10.562], [1.759, 1.08, 10.554], [-1.427, 6.447, 10.577], [-3.083, 8.852, 10.552], [-3.157, 3.67, 10.603], [2.818, 3.792, 10.694], [0.121, 7.303, 12.057], [1.987, 2.282, 12.264], [-1.709, 2.724, 12.38], [-3.19, 7.852, 12.384], [-2.023, 5.352, 13.528], [0.454, 4.395, 13.502], [-5.806, 6.886, 13.571], [4.48, 2.564, 13.522], [0.249, 2.054, 14.65], [-4.985, 9.022, 14.697], [-1.264, 7.388, 14.781], [-3.434, 3.633, 14.772], [2.481, 3.684, 15.717], [-3.854, 6.408, 15.789], [-0.949, 4.297, 16.227], [-2.522, 9.71, 16.262], [1.213, 5.995, 17.222], [-5.118, 8.722, 17.221], [-1.384, 7.087, 17.272], [0.285, 1.626, 17.15], [3.569, 2.601, 18.398], [-2.811, 5.342, 18.41], [1.03, 3.697, 18.312], [-5.36, 6.444, 18.44], [-1.548, 2.695, 19.254], [-3.183, 8.09, 19.428], [-0.238, 6.007, 19.776], [-6.62, 8.567, 20.151]]}}, {"contact_face": "(011)", "contact_strains_percent": [4.1, -1.9], "area_angstrom2": 42.8, "formula": "Al20Ga46N43Sc16", "electron_barrier_eV": 0.98, "hole_barrier_eV": 3.2, "interface_energy_J_per_m2": 0.88, "rough_electron_barrier_at_the_opposite_face_eV": 1.32, "k_mesh": [6, 4, 1], "largest_force_eV_per_angstrom": 0.076, "relaxation_settled": true, "thickest_mixed_layer_angstrom": 0.7, "contact_atoms": 41, "contact_atoms_over_3.6_angstrom_from_the_semiconductors": 26, "structure_from_the_learned_potential": {"lattice_angstrom": [[4.718, 2.724, 0.0], [-6.291, 5.448, 0.0], [-0.108, 2.186, 38.769]], "species": ["Ga", "Ga", "Ga", "Sc", "Ga", "Ga", "Sc", "Sc", "Ga", "N", "Ga", "Sc", "N", "N", "Sc", "Ga", "Ga", "N", "N", "N", "N", "Ga", "Ga", "N", "Ga", "Al", "Al", "Al", "Al", "Al", "N", "N", "N", "N", "N", "Ga", "Ga", "Ga", "Ga", "Ga", "N", "N", "N", "N", "N", "Al", "Al", "Al", "Al", "Al", "N", "N", "N", "N", "N", "Ga", "Ga", "Ga", "Ga", "Ga", "N", "N", "N", "N", "N", "Al", "Al", "Al", "Al", "Al", "N", "N", "N", "N", "N", "Ga", "Ga", "Ga", "Ga", "Ga", "N", "N", "N", "N", "N", "Al", "Al", "Al", "Al", "Al", "N", "N", "N", "N", "N", "Sc", "Sc", "Ga", "Sc", "Ga", "Ga", "Ga", "Ga", "Ga", "Sc", "Ga", "Sc", "Sc", "Sc", "Ga", "Ga", "Ga", "Ga", "Ga", "Ga", "Ga", "Ga", "Sc", "Sc", "Sc", "Sc", "Ga", "Ga", "Ga", "Ga"], "cartesian_positions_angstrom": [[-4.574, 4.867, -14.615], [-1.144, 2.409, -13.919], [3.513, 2.744, -12.859], [-1.295, 5.708, -13.146], [-3.22, 3.748, -12.907], [0.927, 3.833, -12.603], [1.391, 1.024, -12.568], [-1.484, 2.633, -10.9], [-1.564, 7.783, -10.441], [1.56, 0.777, -10.083], [-0.079, 5.206, -10.456], [-2.928, 5.284, -10.329], [3.373, 3.636, -9.807], [-3.153, 3.334, -9.805], [1.561, 2.822, -9.992], [3.237, 3.678, -7.87], [-3.161, 3.538, -7.876], [-3.127, 5.423, -7.347], [1.554, 2.729, -7.457], [-1.568, 2.729, -7.208], [0.024, -0.016, -7.234], [-1.545, 6.379, -8.006], [-4.723, 6.286, -7.927], [-0.035, 5.456, -7.214], [-0.13, 3.711, -8.012], [-3.136, 5.448, -5.393], [-1.566, 2.729, -5.333], [-0.007, 5.448, -5.34], [0.008, -0.009, -5.347], [1.565, 2.728, -5.435], [-4.709, 6.367, -4.852], [-3.148, 3.641, -4.815], [-1.58, 6.352, -4.806], [3.135, 3.621, -4.839], [0.017, 3.625, -4.817], [-4.718, 6.356, -2.846], [-3.145, 3.632, -2.846], [-1.573, 6.356, -2.846], [3.145, 3.632, -2.846], [0.0, 3.632, -2.846], [-3.145, 5.448, -2.178], [-1.573, 2.724, -2.178], [0.0, 5.448, -2.178], [0.0, 0.0, -2.178], [1.573, 2.724, -2.178], [-3.145, 5.448, -0.286], [-1.573, 2.724, -0.286], [0.0, 5.448, -0.286], [0.0, 0.0, -0.286], [1.573, 2.724, -0.286], [-4.718, 6.356, 0.286], [-3.145, 3.632, 0.286], [-1.573, 6.356, 0.286], [3.145, 3.632, 0.286], [0.0, 3.632, 0.286], [-4.718, 6.356, 2.252], [-3.145, 3.632, 2.252], [-1.573, 6.356, 2.252], [3.145, 3.632, 2.252], [0.0, 3.632, 2.252], [-3.145, 5.448, 2.919], [-1.573, 2.724, 2.919], [0.0, 5.448, 2.919], [0.0, 0.0, 2.919], [1.573, 2.724, 2.919], [-3.145, 5.448, 4.8], [-1.571, 2.726, 4.801], [0.001, 5.453, 4.8], [0.003, -0.002, 4.8], [1.573, 2.723, 4.8], [-4.718, 6.353, 5.401], [-3.144, 3.634, 5.401], [-1.577, 6.353, 5.402], [3.147, 3.63, 5.387], [0.002, 3.638, 5.391], [3.14, 3.624, 7.322], [0.009, 3.654, 7.328], [-1.582, 6.35, 7.345], [-3.134, 3.643, 7.344], [-4.725, 6.347, 7.345], [-1.55, 2.719, 8.008], [1.561, 2.725, 8.014], [-1.589, 8.161, 8.033], [0.007, 5.474, 8.043], [-3.151, 5.448, 8.071], [-1.484, 2.664, 9.854], [1.547, 2.698, 9.874], [4.668, 2.722, 9.89], [0.054, 5.542, 9.9], [-3.194, 5.457, 9.949], [1.496, 0.903, 10.501], [3.091, 3.599, 10.559], [0.031, 3.736, 10.571], [-3.017, 3.589, 10.584], [-1.589, 6.334, 10.643], [-1.539, 4.38, 12.022], [1.68, 4.35, 12.196], [1.518, 1.339, 12.551], [-2.02, 7.394, 12.602], [-0.617, 2.182, 13.55], [-3.625, 4.92, 13.7], [-0.473, 5.759, 14.367], [2.666, 3.053, 14.66], [0.396, 3.625, 15.472], [-2.438, 3.166, 15.516], [-2.636, 6.366, 15.615], [-5.573, 5.885, 15.6], [2.438, 2.723, 17.534], [-0.691, 5.441, 17.496], [-0.418, 2.296, 17.558], [-3.569, 5.027, 17.581], [-2.687, 2.81, 18.469], [-5.831, 5.539, 18.518], [0.644, 3.681, 19.613], [-2.524, 6.404, 19.623], [-1.626, 4.195, 20.49], [1.514, 1.479, 20.561], [0.23, 6.488, 20.595], [3.355, 3.809, 20.582], [0.343, 3.442, 22.523], [-2.648, 5.971, 22.572], [-2.449, 2.974, 22.562], [-5.729, 5.54, 22.485], [0.108, 6.263, 23.557], [3.081, 3.545, 23.593]]}, "structure_relaxed_in_r2scan": {"lattice_angstrom": [[4.718, 2.724, 0.0], [-6.291, 5.448, 0.0], [-0.045, 2.127, 38.885]], "species": ["Ga", "Ga", "Ga", "Sc", "Ga", "Ga", "Sc", "Sc", "Ga", "N", "Ga", "Sc", "N", "N", "Sc", "Ga", "Ga", "N", "N", "N", "N", "Ga", "Ga", "N", "Ga", "Al", "Al", "Al", "Al", "Al", "N", "N", "N", "N", "N", "Ga", "Ga", "Ga", "Ga", "Ga", "N", "N", "N", "N", "N", "Al", "Al", "Al", "Al", "Al", "N", "N", "N", "N", "N", "Ga", "Ga", "Ga", "Ga", "Ga", "N", "N", "N", "N", "N", "Al", "Al", "Al", "Al", "Al", "N", "N", "N", "N", "N", "Ga", "Ga", "Ga", "Ga", "Ga", "N", "N", "N", "N", "N", "Al", "Al", "Al", "Al", "Al", "N", "N", "N", "N", "N", "Sc", "Sc", "Ga", "Sc", "Ga", "Ga", "Ga", "Ga", "Ga", "Sc", "Ga", "Sc", "Sc", "Sc", "Ga", "Ga", "Ga", "Ga", "Ga", "Ga", "Ga", "Ga", "Sc", "Sc", "Sc", "Sc", "Ga", "Ga", "Ga", "Ga"], "cartesian_positions_angstrom": [[-4.553, 4.93, -14.628], [-1.127, 2.461, -13.927], [3.506, 2.776, -12.891], [-1.329, 5.8, -13.174], [-3.206, 3.792, -12.914], [0.97, 3.825, -12.656], [1.386, 1.025, -12.54], [-1.43, 2.673, -10.881], [-1.564, 7.77, -10.394], [1.569, 0.781, -10.041], [0.023, 5.32, -10.715], [-2.885, 5.317, -10.323], [3.401, 3.666, -9.787], [-3.124, 3.356, -9.816], [1.591, 2.854, -10.034], [3.241, 3.684, -7.868], [-3.17, 3.531, -7.9], [-3.136, 5.416, -7.336], [1.576, 2.728, -7.423], [-1.58, 2.732, -7.195], [0.034, 0.002, -7.213], [-1.556, 6.4, -8.015], [-4.72, 6.298, -7.962], [-0.047, 5.446, -7.239], [-0.138, 3.688, -8.07], [-3.14, 5.445, -5.409], [-1.57, 2.73, -5.342], [-0.013, 5.444, -5.37], [0.009, -0.006, -5.349], [1.564, 2.726, -5.446], [-4.707, 6.367, -4.824], [-3.154, 3.639, -4.8], [-1.581, 6.35, -4.795], [3.135, 3.623, -4.812], [0.014, 3.627, -4.802], [-4.718, 6.356, -2.846], [-3.145, 3.632, -2.846], [-1.573, 6.356, -2.846], [3.145, 3.632, -2.846], [0.0, 3.632, -2.846], [-3.145, 5.448, -2.178], [-1.573, 2.724, -2.178], [0.0, 5.448, -2.178], [0.0, 0.0, -2.178], [1.573, 2.724, -2.178], [-3.145, 5.448, -0.286], [-1.573, 2.724, -0.286], [0.0, 5.448, -0.286], [0.0, 0.0, -0.286], [1.573, 2.724, -0.286], [-4.718, 6.356, 0.286], [-3.145, 3.632, 0.286], [-1.573, 6.356, 0.286], [3.145, 3.632, 0.286], [0.0, 3.632, 0.286], [-4.718, 6.356, 2.252], [-3.145, 3.632, 2.252], [-1.573, 6.356, 2.252], [3.145, 3.632, 2.252], [0.0, 3.632, 2.252], [-3.145, 5.448, 2.919], [-1.573, 2.724, 2.919], [0.0, 5.448, 2.919], [0.0, 0.0, 2.919], [1.573, 2.724, 2.919], [-3.15, 5.446, 4.81], [-1.575, 2.725, 4.811], [-0.001, 5.449, 4.81], [-0.003, -0.003, 4.812], [1.568, 2.722, 4.811], [-4.721, 6.352, 5.392], [-3.147, 3.632, 5.395], [-1.578, 6.35, 5.388], [3.14, 3.631, 5.379], [-0.003, 3.637, 5.387], [3.129, 3.622, 7.334], [0.001, 3.65, 7.347], [-1.586, 6.342, 7.346], [-3.138, 3.638, 7.358], [-4.73, 6.346, 7.358], [-1.557, 2.715, 7.997], [1.553, 2.722, 8.0], [-1.596, 8.153, 7.989], [0.001, 5.472, 8.027], [-3.153, 5.444, 8.043], [-1.503, 2.651, 9.875], [1.54, 2.694, 9.898], [4.658, 2.711, 9.866], [0.05, 5.528, 9.917], [-3.204, 5.454, 9.952], [1.482, 0.882, 10.441], [3.096, 3.584, 10.501], [0.017, 3.73, 10.543], [-3.032, 3.592, 10.554], [-1.601, 6.332, 10.611], [-1.561, 4.383, 12.015], [1.656, 4.29, 12.322], [1.595, 1.388, 12.554], [-1.98, 7.458, 12.588], [-0.581, 2.202, 13.522], [-3.631, 4.923, 13.713], [-0.448, 5.739, 14.356], [2.792, 3.135, 14.799], [0.443, 3.606, 15.452], [-2.42, 3.203, 15.59], [-2.614, 6.365, 15.619], [-5.524, 5.898, 15.652], [2.466, 2.737, 17.599], [-0.64, 5.428, 17.507], [-0.395, 2.325, 17.606], [-3.545, 5.038, 17.63], [-2.672, 2.825, 18.504], [-5.81, 5.546, 18.574], [0.671, 3.682, 19.678], [-2.482, 6.402, 19.702], [-1.58, 4.204, 20.598], [1.549, 1.478, 20.632], [0.269, 6.486, 20.696], [3.377, 3.827, 20.679], [0.387, 3.444, 22.608], [-2.594, 5.99, 22.667], [-2.422, 2.976, 22.656], [-5.682, 5.591, 22.58], [0.125, 6.281, 23.625], [3.109, 3.562, 23.666]]}}], "notes_on_the_results": {"notes": ["in cell 2 one or more of the contact's atoms have at least four N neighbours, as in their nitride, which the mixed layer's thickness can miss; the barrier is that of this reacted interface", "the search could add or remove atoms at the chemical potentials given, as if from a reservoir, and the interface energy includes what that gained; had the two crystals been their only source, with pure elements left over or the alloy's proportions shifted, the same cells would give 1.59 J/m², or less if those elements reacted in turn"]}, "run_times": ["structure search with the learned potential PET-MAD, 5 runs (123 to 193 atoms): 543 to 1,081 s each on 16 vCPUs (AMD EPYC, Intel Xeon).", "r²SCAN relaxation in our DFT code, 3 runs (125 to 157 atoms): 240 to 726 s each on 16 vCPUs (Intel Xeon).", "r²SCAN single point in our DFT code (157 atoms): 835 s on 16 vCPUs (Intel Xeon).", "r²SCAN single point in our DFT code, 2 runs (125 to 157 atoms): 136 to 148 s each on 16 vCPUs (Intel Xeon)."]}